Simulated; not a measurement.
{"step": "SiCl* → Cl* + Si*", "face": "hexagonal MoSi₂(10-11)", "about": "Part of a network of reactions for the thermal atomic layer deposition of MoSi2 on itself. The slab was cut from the crystal at rev-vdW-DF2's lattice (a = 4.612, c = 6.600 Å), and is 6.8 Å thick, with its lowest 45% of atoms held and Si outermost. In rev-vdW-DF2 it had the lowest surface energy, by only 0.7%, of 24 endings of 6 low-index faces that aren't polar, each in its smallest cell, at chemical potentials midway between those of the film's equilibria with its two neighbouring solids. In rev-vdW-DF2's tests of this slab with Cl, CO and an adatom, a finer k-mesh than the energies' moved an energy of adsorption by up to 0.02 eV (1.5%), a wider cell (where the site was the same) by 0.02 eV (1.3%), and more held layers by 0.03 eV (2.0%), where the percentages are of those energies' mean size. The solid MoSi2 of a cycle's reactions is the usual form, against which this one's static energy is +0.028 eV an atom in rev-vdW-DF2. The film is taken to be this form of the crystal, though it may grow in another, or be amorphous.", "method": "Plane-wave PAW DFT in our DFT code. rev-vdW-DF2 made the structures and vibrations, from starts that learned potentials proposed, and r²SCAN+rVV10, optB88-vdW and RPBE are single points on those structures. optB88-vdW is close kin to rev-vdW-DF2, so their agreement shows little, and RPBE has no dispersion, so it binds large fragments too weakly. A star marks what is adsorbed. Each fragment is alone in its cell on a clean face, where a film that grows is crowded and rough. Energies are electronic, with no zero-point energy unless they say so. The slab is Mo18Si42, with its lowest 27 atoms held, in a cell of 1.07 nm² by 22.5 Å, with a dipole correction. Its k-mesh is 2×2 shifted for structures and 3×3 for energies, which are extrapolated from a Gaussian smearing of 0.2 eV. Each energy had a search for lower electronic states. rev-vdW-DF2's also tested for a magnet, and the other methods have spin only where it found one. Wavenumbers are with the slab held still, so by the reduced mass the stretch of a bond to one of its atoms is too low, by up to about half where that atom is much the lighter. Reactants and products are each at their lowest found, and apart, from runs that aren't among those timed here. Atoms count as bonded within 1.22 times the sum of their covalent radii plus 0.1 Å, and hollows of different stacking aren't told apart.", "search": "The learned potential PET-MAD began 18 scans and 40 guesses with the bonds half made, and refined the lowest, which it also tried at 24 other places. Another learned potential climbed from 32 copies of the lowest tops. DFT tried 2 of the lowest paths, and a lower one may exist. Moves between sites and conformers are taken to be faster than the step. One calculator jumped between all these structures, which is the likely cause of any warning on its trajectory's energy.", "known_errors": ["Against 15 barriers of small molecules on Ru, Rh, Ir and NiAl, derived from measurements (three are those of functionals that match molecular beams, one of them RPBE), the mean absolute error was 0.41 eV (46% of the mean size) in rev-vdW-DF2, 0.50 (55%) in r²SCAN+rVV10, 0.35 (39%) in optB88-vdW and 0.16 (18%) in RPBE. On average rev-vdW-DF2 put the 7 from the gas 0.56 eV (77%) too low, the 5 splittings on the surface 0.29 eV (31%) too low and the 3 recombinations 0.28 eV (22%) too high. In rev-vdW-DF2, 29 differences between them of over 0.2 eV (0.87 on average) were 58% off, and 86% had the right sign. So rev-vdW-DF2 missed our pass mark (0.2 eV and 25%, with differences under 50% off and 85% right in sign). RPBE met it. Trends between faces are barely tested. No measured case had a halogen, a precursor or a large ligand, or was on Mo or a silicide.", "A random 162 steps were searched again on PET-MAD alone, about three times as hard and from another seed. In rev-vdW-DF2 its top was over 0.1 eV lower (about 14% of a typical barrier) in 24, and that much higher in 11. Only 10 of the lower ones were converged saddles that lead to the products, and those were at most 0.5 eV lower.", "As a test of the program alone, VASP made r²SCAN+rVV10 single points on the same structures for 1099 steps of smaller fragments without spin. Its barriers differed from our DFT code's by a mean 0.004 eV (0.6% of their mean size), and by at most 0.03."], "outcome": "The top is a saddle that was converged on DFT's forces, with a negative curvature along its mode. DFT relaxations from its two sides gave the structures before and after it. Those could stop at 0.05 eV/Å, so either may be a shelf and no true minimum.", "top_above_the_reactants_eV": {"rev-vdW-DF2": 0.68, "r²SCAN+rVV10": 0.84, "optB88-vdW": 0.7, "RPBE": 0.79, "range": "0.16 eV, 21% of their mean size (0.16 eV without RPBE)"}, "reaction_energy_eV": {"rev-vdW-DF2": -0.2, "r²SCAN+rVV10": -0.31, "optB88-vdW": -0.21, "RPBE": 0.0, "range": "0.31 eV, 172% of their mean size (0.11 eV without RPBE)", "signs": "too near zero to tell"}, "rates": {"about": "By transition-state theory, at kT/h over the highest in free energy of the top and the two sides, with no tunnelling, diffusion or count of equivalent paths. Where two fragments meet, a constant is per site, and is to be multiplied by both coverages. The adsorbate's atoms vibrate harmonically on a rigid slab, with imaginary modes and those under 50 cm⁻¹ raised to that, which understates the entropy of what is loosely bound.", "°C": [200, 300, 400], "forward": {"rev-vdW-DF2_zero_point_change_to_the_top_eV": -0.02, "rev-vdW-DF2_prefactor_over_the_top_at_300_°C_per_s": "2.3e+12", "log10_rate_constant_per_s": {"rev-vdW-DF2": [5.3, 6.5, 7.4], "r²SCAN+rVV10": [3.7, 5.2, 6.3], "optB88-vdW": [5.0, 6.3, 7.3], "RPBE": [4.1, 5.6, 6.6], "range": [1.6, 1.3, 1.1], "range_without_RPBE": [1.6, 1.3, 1.1]}}, "backward": {"rev-vdW-DF2_zero_point_change_to_the_top_eV": -0.02, "rev-vdW-DF2_prefactor_over_the_top_at_300_°C_per_s": "7.3e+12", "log10_rate_constant_per_s": {"rev-vdW-DF2": [3.6, 5.3, 6.4], "r²SCAN+rVV10": [0.8, 2.9, 4.4], "optB88-vdW": [3.3, 5.0, 6.2], "RPBE": [4.6, 6.1, 7.1], "range": [3.8, 3.2, 2.7], "range_without_RPBE": [2.8, 2.4, 2.0]}}}, "in_rev-vdW-DF2": {"apart": {"SiCl*": "Si to 2 Mo and 3 Si", "Cl*": "Cl to 1 Mo and 1 Si", "Si*": "Si to 1 Mo and 4 Si"}, "along_the_path": {"before": {"eV_against_the_top_on_the_structures_mesh": -0.69, "parting_Si1–Cl2_Å": 2.08, "bonded": "Si to 2 Mo and 2 Si"}, "top": {"eV_against_the_top_on_the_structures_mesh": 0.0, "parting_Si1–Cl2_Å": 2.51, "bonded": "Si to 2 Mo and 3 Si; Cl to 1 Si"}, "after": {"eV_against_the_top_on_the_structures_mesh": -0.26, "parting_Si1–Cl2_Å": 3.44, "bonded": "Si to 2 Mo and 2 Si; Cl to 1 Si"}}, "at_the_top": {"bonds_to_the_slab_Å": {"Si1–Si(s)": [2.48, 2.62, 2.81], "Si1–Mo(s)": [2.58, 2.65], "Cl2–Si(s)": [2.42]}, "own_bonds_Å": {"Si1–Cl2": 2.51}, "bader_charge_e": -0.44, "bader_charges_e": {"Si1": 0.18, "Cl2": -0.61}, "work_function_eV": {"clean": 5.07, "with_it": 5.11}, "d_band_centre_of_the_bonded_atoms_when_clean_eV": -0.19, "largest_move_of_a_slab_atom_Å": 0.24, "wavenumbers_cm-1": "99i 99 166 202 208 254", "structure_Å": "Si1 0.00 0.00 0.46; Cl2 1.77 1.12 1.86; Mo(s) 1.25 -0.75 -1.67; Mo(s) -0.21 2.05 -1.21; Si(s) 2.22 1.44 -0.49; Si(s) -0.93 -2.10 -0.48; Si(s) -2.49 0.68 0.02"}}, "run_times": ["a search for a fragment's poses with the learned potential PET-MAD (62 atoms): 83 s on 16 vCPUs (AMD EPYC).", "a search for a step's saddles with the learned potential PET-MAD (62 atoms): 273 s on 16 vCPUs (AMD EPYC).", "rev-vdW-DF2 search for a saddle and its ends in our DFT code, with the learned potential PET-MAD choosing the steps (62 atoms): 316 s on 16 vCPUs (Intel Xeon).", "rev-vdW-DF2 relaxation of a slab in our DFT code (60 atoms): 35 s on 16 vCPUs (Intel Xeon).", "rev-vdW-DF2 single point on a slab in our DFT code, with a search for lower electronic states, 3 runs (60 to 62 atoms): 17 to 202 s each on 16 vCPUs (AMD EPYC).", "r²SCAN+rVV10 single point on a slab in our DFT code, with a search for lower electronic states, 2 runs (60 to 62 atoms): 61 to 142 s each on 16 vCPUs (AMD EPYC, Intel Xeon).", "optB88-vdW single point on a slab in our DFT code, with a search for lower electronic states, 2 runs (60 to 62 atoms): 26 to 101 s each on 16 vCPUs (AMD EPYC, Intel Xeon).", "RPBE single point on a slab in our DFT code, with a search for lower electronic states, 2 runs (60 to 62 atoms): 34 to 47 s each on 16 vCPUs (Intel Xeon).", "searches for saddles and their ends with a learned potential, and not DFT (62 atoms): 18 s on one shared H100.", "rev-vdW-DF2 force constants of an adsorbate by finite differences in our DFT code (62 atoms): 89 s on 16 vCPUs (AMD EPYC)."]}